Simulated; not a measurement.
{"formula": "Cu3Sn4O12", "space_group": "Im-3", "property": "a calculation that gave no result", "of": {"calculation": "magnetocrystalline anisotropy", "settings": {"functional": "r2SCAN", "self-consistent": false}}, "method": {"name": "magnetocrystalline anisotropy, for the crystal as relaxed in r²SCAN", "program": "dft"}, "notes": ["The remaining notes are on the crystal's structure and ground state.", "Without a U, r²SCAN can turn an insulating oxide or halide with moments into a metal.", "r²SCAN can give a metal moments that are too large, or that the real one lacks, and can choose the wrong order."], "caution": "The crystal's structure or ground state is in some doubt; see the notes after the results.", "structure": {"cell": {"a": 7.586}, "sites": [["Cu", "6b", 0, 0.5, 0.5], ["Sn", "8c", 0.25, 0.25, 0.25], ["O", "24g", 0, 0.1726, 0.3235]], "relaxed_in": "r²SCAN", "starting_structure": "a calculated one from the Materials Project"}, "ground_state": {"method": "r²SCAN", "program": "dft", "energy_above_hull_meV_per_atom": 69, "magnetic_order": "ferromagnetic", "kind_of_order_is_decided_in_this_method": false}, "notes_on_the_results": {"notes": ["No orbital moments are given, since the spins' response to spin–orbit coupling could not be solved. By its cubic symmetry the crystal has no anisotropy of second order.", "The remaining notes are on the crystal's structure and ground state.", "The magnetic order is undecided, since the lowest states are too close to rank with confidence."]}, "run_times": {"this_calculation": ["r²SCAN single point with force-theorem magnetic anisotropy, stopped by an error (19 atoms, 6×6×6 k-mesh, spin-polarised): 65 s on 16 vCPUs (Intel Xeon)."]}}